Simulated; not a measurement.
{"formula": "ScPtGaAl", "space_group": "Cmc2_1", "property": "Bader charges", "method": {"name": "r²SCAN, with Bader's analysis of the density", "program": "our DFT code", "known_error": "In our tests on over 100 crystals, our DFT code's and VASP's mean charges of an element differed by 0.01 e in the median, and by about 0.3 e at most, in perchlorates, where our DFT code's match a calculation with all the electrons."}, "notes": ["A Bader charge is not an oxidation state: in a salt it's usually smaller, and in an alloy it also counts how the atoms share the space.", "Our own script averages the atoms' charges, and gives any maximum of the density on a bond between two like atoms of a non-metal or metalloid to those atoms.", "Electrons between the atoms, as in an electride, count as an atom's unless the density has a maximum there.", "The values leave out spin–orbit coupling."], "structure": {"cell": {"a": 4.185, "b": 9.751, "c": 6.679}, "sites": [["Sc", "4a", 0, 0.0773, 0], ["Pt", "4a", 0, 0.207, 0.5007], ["Ga", "4a", 0, 0.3732, 0.7956], ["Al", "4a", 0, 0.3598, 0.1952]], "relaxed_in": "r²SCAN", "starting_structure": "a calculated one from the Open Quantum Materials Database"}, "values": {"mean_charges_e": {"Sc": 1.6, "Pt": -2.84, "Ga": -0.31, "Al": 1.55}, "mean_basin_volumes_Å3": {"Sc": 11.5, "Pt": 29.5, "Ga": 18.2, "Al": 8.9}}, "ground_state": {"method": "r²SCAN", "program": "our DFT code", "energy_above_hull_meV_per_atom": 26, "magnetic_order": "none"}, "run_times": {"this_property": ["Our DFT code, r²SCAN single point with Bader charges (8 atoms, 750 k-points): 52 s on 4 vCPUs (AMD EPYC)."]}}